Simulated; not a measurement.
{"formula": "CaTcF6", "space_group": "P312", "property": "band gap", "method": {"name": "HSE06, without phonons or spin–orbit coupling", "program": "dft", "known_error": "In our one test on a magnet of a 4d or 5d metal HSE06's gap was about 2 eV wider than the measured one, and in 44 magnetic insulators of 3d metals it missed by 0.7 eV on average."}, "notes": ["Whether the gap is direct is judged in the zone of the magnetic cell, which is twice as large as the crystal's primitive cell and folds its bands.", "Excitations within a partly filled d shell can absorb light far below this gap.", "The remaining notes are on the crystal's structure and ground state.", "r²SCAN can choose the wrong magnetic order, or give one to a crystal that really has none."], "caution": "The crystal's structure or ground state is in some doubt; see the notes after the results.", "values": {"band_gap_eV": 4.53, "gap_type": "direct", "least_direct_gap_eV": 4.53}, "structure": {"cell": {"a": 5.188, "c": 5.057}, "sites": [["Ca", "1a", 0, 0, 0], ["Tc", "1d", "1/3", "2/3", 0.5], ["F", "6l", 0.0349, 0.3623, 0.2727]], "relaxed_in": "r²SCAN", "starting_structure": "a calculated one from the Alexandria database"}, "ground_state": {"method": "r²SCAN", "program": "dft", "energy_above_hull_meV_per_atom": 6, "band_gap_eV": 2.9, "magnetic_order": "antiferromagnetic"}, "notes_on_the_results": {"notes": ["The remaining notes are on the crystal's structure and ground state.", "The crystal lies 6 meV per atom above another structure of this formula, one built by analogy with a form of CaMnF₆, in space group R-3."]}, "run_times": {"this_property": ["HSE06 single point (16 atoms, 32 k-points, spin-polarised): 45 s on 16 vCPUs (Intel Xeon)."]}}